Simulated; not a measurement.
{"formula": "Ti4Ta4W3", "space_group": "C2/m", "property": "relaxed structure and formation energy", "method": {"name": "r²SCAN", "program": "dft", "known_error": "On alloys and other crystals with few anions or none in our tests, it missed measured formation enthalpies by 0.05 eV per atom and volumes by 1.5% on average. Its competing phases and elements may have used any of our builds. Put on one zero, their energies agreed within 0.13 meV per atom in nine of ten, but about one magnetic run in fifty ended in another state."}, "notes": ["A learned potential took the relaxation's first steps, and DFT finished it. No distortion of lower symmetry was looked for, except any that an order of spins or orbitals brings, so the crystal may be unstable against one.", "The values with spin–orbit coupling rest on a further run, with no atom moved and the spins started along c. All the others leave it out.", "The hull is built from a list of measured and predicted phases of these elements, in the same method. Most of those were relaxed by a learned potential and then loosely by DFT, which in a few left the potential's cell as it was.", "In our tests the cohesive energies of 22 transition metals missed by 0.4 eV per atom on average, and a compound carries its elements' errors in proportion.", "The states at the Fermi level are averaged over about 0.1 eV.", "A label such as Ti1 counts that element's sites, in the structure's order.", "The formation energy is relative to ω-Ti (lower in r²SCAN than its usual form), bcc Ta and bcc W.", "Our list of phases has no other structure of this formula, so none was compared."], "caution": "Some of these results are doubtful; see the notes after them.", "values": {"formation_energy_eV_per_atom": -0.009, "energy_above_hull_meV_per_atom": 52, "cohesive_energy_eV_per_atom": 6.78, "band_gap_eV": 0.0, "states_at_fermi_level_per_eV_per_atom": 0.89, "unenhanced_sommerfeld_coefficient_mJ_per_K2_per_mol_of_atoms": 2.1, "density_g_per_cm3": 13.05, "volume_Å3_per_atom": 16.97, "magnetic_order": "antiferromagnetic", "kind_of_order_is_decided_in_this_method": false, "net_moment_μB_per_formula_unit": 0.0, "formation_energy_with_spin_orbit_eV_per_atom": -0.005, "band_gap_with_spin_orbit_eV": 0.0, "states_at_fermi_level_with_spin_orbit_per_eV_per_atom": 0.89, "dimensions_of_bonding": 3, "is_polar": false, "nearest_neighbours_Å": {"Ti–Ti": 2.7, "Ti–W": 2.72, "Ta–W": 2.73}, "neighbours": {"Ti1": "6 W (3 at 2.75 to 2.78 and 3 at 3.26 to 3.30 Å), 2 Ti at 2.83 Å and 6 Ta at 2.84 to 3.14 Å", "Ti2": "4 Ti (2 at 2.70 and 2 at 2.83 Å), 2 W at 2.72 and 3.31 Å and 6 Ta (2 at 2.89, 3 at 3.05 and 1 at 3.08 Å)", "Ta1": "4 W (2 at 2.75 and 2 at 3.33 Å), 2 Ta at 2.83 Å and 8 Ti at 2.86 to 3.11 Å", "Ta2": "6 W (3 at 2.73 to 2.77 and 3 at 3.27 to 3.29 Å), 4 Ta (2 at 2.83, 1 at 2.88 and 1 at 3.18 Å) and 4 Ti (2 at 2.84 and 2 at 3.14 Å)", "W1": "8 Ta (4 at 2.77 and 4 at 3.29 Å), 4 Ti (2 at 2.78 and 2 at 3.30 Å) and 2 W at 2.83 Å", "W2": "6 Ti (3 at 2.72 to 2.75 and 3 at 3.26 to 3.31 Å), 6 Ta (3 at 2.73 to 2.75 and 3 at 3.27 to 3.33 Å) and 2 W at 2.83 Å"}, "lowest_mixture_of_other_formulas": [{"formula": "TaW", "space_group": "Imma", "share_of_atoms": 0.364, "formation_energy_eV_per_atom": -0.107, "structure_is_from": "OQMD"}, {"formula": "Ti", "share_of_atoms": 0.364}, {"formula": "Ta2W", "space_group": "I4/mmm", "share_of_atoms": 0.273, "formation_energy_eV_per_atom": -0.079, "structure_is_from": "Alexandria"}], "energy_above_that_mixture_meV_per_atom": 52}, "structure": {"cell": {"a": 29.14, "b": 4.541, "c": 2.834, "beta": 95.25}, "sites": [["Ti", "4i", 0.091, 0, 0.7831], ["Ti", "4i", 0.2748, 0, 0.0584], ["Ta", "4i", 0.1811, 0, 0.4591], ["Ta", "4i", 0.454, 0, 0.65], ["W", "2a", 0, 0, 0], ["W", "4i", 0.3646, 0, 0.8647]], "relaxed_in": "r²SCAN", "before_relaxation": {"source": "a calculated one from the Alexandria database", "space_group": "C2/m", "cell": {"a": 29.219, "b": 4.55, "c": 2.847, "beta": 95.34}, "sites": [["Ti", "4i", 0.0913, 0, 0.7823], ["Ti", "4i", 0.2748, 0, 0.0598], ["Ta", "4i", 0.1814, 0, 0.4589], ["Ta", "4i", 0.454, 0, 0.6492], ["W", "2a", 0, 0, 0], ["W", "4i", 0.3644, 0, 0.867]]}}, "notes_on_the_results": {"notes": ["The magnetic order is undecided, since the lowest states are too close to rank with confidence. DFT often gives a metal weak moments that the real one lacks, so this one's may not be real."]}, "run_times": {"relaxation_and_ground_state": ["The learned potential PET-MAD, first guess at the structure, which DFT may not use (11 atoms): 18 s on 4 vCPUs (AMD EPYC).", "r²SCAN single point, 5 runs (11 atoms): from 10 s (192 k-points, light settings) to 19 s (180 k-points, light settings) on 4 vCPUs (AMD EPYC), summing to 76 s.", "r²SCAN single point, 15 runs: from 11 s (11 atoms, 180 k-points, spin-polarised, light settings) to 53 s (11 atoms, 504 k-points, spin-polarised) on 16 vCPUs (AMD EPYC), summing to 5.0 min.", "r²SCAN relaxation, 3 runs (11 atoms): from 18 s (200 k-points, 7 steps) to 72 s (504 k-points, spin-polarised, 5 steps) on 16 vCPUs (AMD EPYC), summing to 1.9 min.", "r²SCAN single point with band energies (11 atoms, 504 k-points, bands at 314 k-points, spin-polarised): 71 s on 16 vCPUs (AMD EPYC).", "r²SCAN single point with density of states (11 atoms, 98 k-points, 784-point k-mesh for the density of states, spin-polarised): 36 s on 16 vCPUs (AMD EPYC).", "r²SCAN+SOC single point with density of states (11 atoms, 98 k-points, 784-point k-mesh for the density of states): 2.0 min on 16 vCPUs (AMD EPYC).", "Together these used 3.0 vCPU-hours."]}}